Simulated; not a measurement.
{"material": "amorphous SiO₂/largely crystalline HfO₂ with an oxide layer of 50% C and 50% Dy", "family": "dipole layers between amorphous silica and largely crystalline hafnia", "design": {"dopant": "Dy", "codopant": "C", "share": 50}, "added_cations_1e14_per_cm2": {"C": 3.63, "Dy": 3.63}, "method": "Learned potentials made this structure. NEP89 quenched the two films, and PET-MAD relaxed them, and then, with every mass set to 25 u, melted the middle of the stack at 5000 K, held it at 3200 K for 4.5 ps, cooled it to 1400 K in 9 ps and then to 100 K, and relaxed it. r²SCAN in our DFT code at 500 eV (PAW, Γ point, dipole correction) then relaxed it for up to 12 steps, towards 0.12 eV/Å. Atoms tagged 0 stayed where the potentials put them, and those tagged 2 moved as one body. The undoped stacks' and crystalline oxides' values were calculated beforehand in our DFT code, with the same PAW files. A threshold shift is the vacuum step of a blank, which is the same stack with a layer of HfO₂, less this stack's. The learned potential is poor for open 4f shells, so it melted Y in place of Dy, and only the DFT relaxation tells the two apart. There Dy is trivalent, with its 4f electrons held in the core, so their levels are left out of the gap. In trials with C alone, no chain of bonds joined the silica to the hafnia in 12 of 16 cells. The shift of such a cell is that of two separate faces with the oxide between them, and not of a bonded gate stack. About half of the carbon was free CO₂.", "check_against_measurements": "This method missed its check: for six elements, differences between mean shifts were 0.32 V off, where 0.25 was allowed and predicting no change gives 0.44. That supports a large change's direction, and not its size. The other quantities are unchecked. No measured shift was compared for C. Measured with Dy alone, in other stacks: about −0.25 V from a 1 nm cap, of which an unknown share reached the interface (Van Elshocht et al., Journal of Vacuum Science and Technology B 27, 209, 2009).", "limits": "There is no silicon channel, gate metal or fixed charge, and the layer was put at the interface by hand. The potentials have no explicit long-range electrostatics. PET-MAD's energies favour large dipoles more than r²SCAN's do, so it probably exaggerates differences between layers. The slab's free faces can set its gap. The melt's height is fixed by an assumed volume for each oxide, which the added thickness mostly repeats.", "note": "This is one small glass. Its step scatters from glass to glass by 0.6 to 1.2 V, depending on the layer, so only the mean of many is a prediction. A state's shares are as our DFT code divides it among the atoms, and another division would give other shares.", "caution": "Some of these results are doubtful; see the notes after them.", "zero_of_the_shifts": "The blank only adds HfO₂ to HfO₂, which should shift nothing, yet its vacuum step lies 0.26 ± 0.05 V from that of the stack with no layer, for an unknown cause. So the zero of these shifts is unsure by about that much, and those from the blank were mostly more negative than the measured ones.", "threshold_shift_of_all_cells_V": {"mean": -0.302, "standard_error": 0.087, "cells": 124, "mean_from_the_stack_with_no_layer": -0.033}, "r2SCAN": {"vacuum_step_hafnia_less_silica_eV": -2.001, "slab_gap_eV": 3.877, "highest_filled_state_shares": {"O": 0.95, "Si": 0.03, "Hf": 0.0, "Dy": 0.01, "C": 0.0}, "lowest_empty_state_shares": {"O": 0.4, "Si": 0.0, "Hf": 0.6, "Dy": 0.0, "C": 0.0}, "threshold_shift_V": 1.205, "largest_force_left_eV_per_angstrom": 0.113, "dopants": {"C": {"effective_coordination_number": 2.95, "oxygen_bond_angstrom": 1.28, "share_of_its_oxygens_on_Si": 0.08, "share_of_its_oxygens_on_Hf": 0.5}, "Dy": {"effective_coordination_number": 5.86, "oxygen_bond_angstrom": 2.289, "share_of_its_oxygens_on_Si": 0.15, "share_of_its_oxygens_on_Hf": 0.6}}, "Si_O_Si_bridges": 46, "oxygens_on_one_Si": 4, "O_O_bonds": 0}, "structure_from_the_learned_potentials": {"cell_angstrom": [10.5, 10.5, 30.0], "elements": "O Si O O Si O O O Si O O O Si Si O O Si O O Si Si Si O O O O O O O Si Si O O Si O Si Si O Si O O O O O O O Si O O Si O Si O Si O Si O O O Si O O O Si O O Si Si O O O O O O Hf O O Hf O Hf O Hf O O Hf O O O O O O Hf O O Hf Hf O O Hf O Hf O O O O O O Hf Hf Hf O Hf O Hf Hf O Hf O O O O Hf O O O Hf Hf O O Hf O O O Hf O O Hf O O O Hf O O O Dy O C O Dy O C O C O Dy C Dy O O O O O O O O O", "tags": "1110100111100111100000000110110111001101000010001111101001101001000010112221222212112121221121211111221121111122211211221122122112221211122212211111111111111111111111", "positions_angstrom": [[0.422, 8.097, 13.185], [0.08, 10.499, 11.347], [5.924, 6.097, 9.292], [5.727, 4.44, 7.469], [4.146, 8.369, 13.016], [9.86, 3.636, 6.069], [4.069, 10.345, 7.808], [7.5, 7.866, 10.513], [0.926, 1.983, 13.166], [6.876, 3.858, 9.829], [5.621, 7.908, 12.499], [3.89, 1.062, 5.465], [5.192, 7.603, 6.253], [6.115, 1.107, 10.924], [0.735, 4.957, 10.324], [3.125, 5.97, 9.456], [1.487, 6.16, 9.537], [2.062, 2.992, 5.818], [9.553, 6.292, 6.227], [6.739, 4.906, 8.627], [4.602, 10.347, 6.263], [10.162, 10.208, 6.695], [0.714, 2.523, 8.006], [4.682, 3.587, 5.381], [3.867, 2.398, 7.724], [10.315, 0.786, 12.774], [2.418, 1.451, 12.793], [0.279, 1.008, 5.898], [8.941, 2.362, 9.203], [8.535, 8.695, 9.561], [3.622, 2.554, 6.104], [1.134, 7.41, 10.503], [4.946, 1.631, 11.922], [6.054, 8.432, 11.006], [6.201, 0.14, 6.43], [4.479, 6.776, 9.097], [1.432, 8.104, 11.956], [0.492, 1.264, 10.415], [4.22, 1.172, 8.75], [3.316, 0.884, 10.141], [7.399, 4.626, 5.493], [4.439, 8.884, 5.555], [8.222, 4.952, 7.94], [5.248, 6.187, 5.459], [5.707, 1.39, 9.36], [1.017, 6.368, 7.935], [5.783, 4.693, 5.876], [9.318, 7.638, 8.563], [10.297, 5.531, 12.99], [10.476, 4.547, 11.749], [1.456, 9.671, 11.476], [3.529, 0.809, 11.813], [0.549, 2.356, 14.702], [8.778, 4.847, 6.394], [6.286, 10.021, 11.098], [7.301, 9.563, 6.933], [8.658, 9.953, 6.154], [0.832, 3.288, 12.257], [2.894, 7.54, 12.438], [10.303, 7.266, 7.319], [7.5, 1.831, 11.299], [10.142, 0.188, 8.249], [4.367, 7.405, 7.624], [8.124, 3.04, 10.423], [7.586, 9.566, 8.536], [0.325, 8.695, 6.665], [10.347, 1.604, 9.017], [0.586, 2.57, 6.39], [9.002, 4.023, 11.313], [6.732, 8.081, 6.53], [9.415, 9.605, 10.622], [4.752, 8.064, 10.091], [8.805, 9.394, 22.604], [5.306, 6.671, 22.804], [1.807, 8.145, 24.189], [1.275, 4.67, 18.639], [3.548, 1.75, 24.613], [0.052, 0.309, 23.083], [5.299, 4.142, 22.607], [0.053, 5.558, 23.09], [0.389, 6.148, 16.589], [5.308, 8.145, 24.194], [3.756, 8.226, 20.206], [5.318, 5.166, 18.529], [7.054, 0.307, 23.09], [1.588, 2.24, 19.922], [7.052, 1.747, 24.618], [8.853, 10.476, 18.917], [0.056, 9.44, 24.556], [1.804, 6.671, 22.802], [0.032, 5.085, 20.919], [8.642, 4.251, 20.451], [1.802, 1.421, 22.797], [5.34, 3.451, 14.938], [8.8, 2.894, 24.194], [3.462, 1.343, 19.25], [1.944, 10.444, 18.847], [7.255, 2.449, 14.382], [0.141, 1.09, 19.084], [7.058, 5.483, 20.981], [1.8, 2.893, 24.191], [7.059, 9.441, 24.567], [4.596, 9.291, 16.31], [3.483, 5.408, 20.994], [3.555, 7.001, 24.613], [7.26, 1.641, 17.411], [5.222, 7.148, 16.414], [5.272, 4.558, 20.413], [1.93, 4.182, 20.436], [1.975, 9.097, 20.435], [0.052, 1.746, 24.614], [3.554, 5.558, 23.088], [8.805, 6.672, 22.802], [4.812, 3.923, 16.889], [5.811, 0.37, 16.786], [8.803, 1.424, 22.801], [0.036, 6.336, 18.555], [6.753, 3.104, 20.166], [3.558, 9.443, 24.565], [0.057, 6.999, 24.618], [9.2, 2.366, 19.905], [8.696, 9.087, 20.331], [5.311, 9.392, 22.608], [5.304, 1.42, 22.804], [7.147, 0.067, 20.958], [8.807, 8.145, 24.191], [7.053, 5.556, 23.092], [1.087, 7.568, 19.711], [7.16, 8.953, 17.101], [3.553, 0.307, 23.087], [7.043, 4.189, 24.568], [1.81, 9.392, 22.604], [3.063, 4.359, 16.398], [5.3, 2.895, 24.193], [3.878, 3.118, 20.018], [0.061, 10.184, 20.84], [7.399, 1.412, 19.385], [8.794, 4.144, 22.61], [7.057, 6.997, 24.619], [1.8, 4.142, 22.608], [5.306, 9.319, 20.505], [0.045, 4.189, 24.564], [3.549, 4.192, 24.565], [5.485, 1.252, 15.018], [9.022, 1.785, 15.614], [0.008, 1.951, 17.32], [4.698, 8.099, 15.815], [4.409, 1.991, 17.469], [10.008, 6.861, 14.638], [8.787, 5.209, 18.726], [8.017, 9.263, 16.169], [9.03, 8.608, 15.868], [8.038, 4.843, 16.151], [5.404, 0.236, 18.958], [7.079, 6.754, 18.087], [6.054, 2.402, 14.742], [1.006, 3.931, 16.49], [9.068, 7.73, 18.942], [4.153, 7.941, 14.622], [8.134, 6.1, 15.899], [3.614, 0.235, 20.953], [3.903, 9.895, 12.575], [9.022, 4.047, 15.894], [6.793, 8.159, 19.938], [6.98, 4.452, 16.74], [7.705, 10.376, 15.565]]}, "structure_after_r2SCAN": {"cell_angstrom": [10.5, 10.5, 30.0], "elements": "O Si O O Si O O O Si O O O Si Si O O Si O O Si Si Si O O O O O O O Si Si O O Si O Si Si O Si O O O O O O O Si O O Si O Si O Si O Si O O O Si O O O Si O O Si Si O O O O O O Hf O O Hf O Hf O Hf O O Hf O O O O O O Hf O O Hf Hf O O Hf O Hf O O O O O O Hf Hf Hf O Hf O Hf Hf O Hf O O O O Hf O O O Hf Hf O O Hf O O O Hf O O Hf O O O Hf O O O Dy O C O Dy O C O C O Dy C Dy O O O O O O O O O", "tags": "1110100111100111100000000110110111001101000010001111101001101001000010112221222212112121221121211111221121111122211211221122122112221211122212211111111111111111111111", "positions_angstrom": [[0.394, 8.164, 13.017], [0.11, 10.426, 11.292], [5.919, 6.091, 9.297], [5.727, 4.44, 7.469], [4.135, 8.254, 12.902], [9.86, 3.636, 6.069], [4.069, 10.345, 7.808], [7.518, 7.815, 10.489], [1.044, 1.924, 12.985], [6.905, 3.88, 9.852], [5.63, 7.814, 12.435], [3.89, 1.062, 5.465], [5.192, 7.603, 6.253], [6.176, 1.055, 10.867], [0.767, 4.859, 10.162], [3.14, 5.956, 9.456], [1.507, 6.115, 9.478], [2.062, 2.992, 5.818], [9.553, 6.292, 6.227], [6.739, 4.906, 8.627], [4.602, 10.347, 6.263], [10.162, 10.208, 6.695], [0.714, 2.523, 8.006], [4.682, 3.587, 5.381], [3.867, 2.398, 7.724], [10.388, 0.725, 12.729], [2.521, 1.343, 12.76], [0.279, 1.008, 5.898], [8.949, 2.376, 9.168], [8.532, 8.678, 9.544], [3.622, 2.554, 6.104], [1.071, 7.34, 10.428], [5.01, 1.563, 11.873], [6.08, 8.395, 10.969], [6.201, 0.14, 6.43], [4.479, 6.776, 9.097], [1.435, 8.072, 11.824], [0.492, 1.223, 10.397], [4.22, 1.172, 8.75], [3.332, 0.867, 10.122], [7.399, 4.626, 5.493], [4.439, 8.884, 5.555], [8.222, 4.952, 7.94], [5.248, 6.187, 5.459], [5.727, 1.361, 9.326], [1.017, 6.368, 7.935], [5.783, 4.693, 5.876], [9.318, 7.638, 8.563], [10.58, 5.45, 12.84], [10.606, 4.447, 11.607], [1.514, 9.629, 11.317], [3.612, 0.725, 11.76], [0.682, 2.384, 14.474], [8.778, 4.847, 6.394], [6.347, 9.975, 11.078], [7.301, 9.563, 6.933], [8.658, 9.953, 6.154], [0.996, 3.178, 12.013], [2.878, 7.466, 12.286], [10.303, 7.266, 7.319], [7.553, 1.786, 11.238], [10.142, 0.188, 8.249], [4.367, 7.405, 7.624], [8.151, 3.034, 10.405], [7.586, 9.566, 8.536], [0.325, 8.695, 6.665], [10.347, 1.604, 9.017], [0.586, 2.57, 6.39], [9.083, 3.95, 11.32], [6.732, 8.081, 6.53], [9.409, 9.566, 10.616], [4.761, 8.083, 10.06], [8.993, 9.218, 22.098], [5.494, 6.495, 22.298], [1.994, 7.969, 23.683], [1.49, 4.553, 18.197], [3.736, 1.573, 24.107], [0.24, 0.132, 22.577], [5.487, 3.965, 22.101], [0.24, 5.381, 22.584], [0.545, 6.091, 16.27], [5.496, 7.968, 23.688], [3.928, 8.119, 19.649], [5.519, 5.021, 18.05], [7.242, 0.131, 22.584], [1.774, 2.096, 19.422], [7.24, 1.57, 24.112], [9.04, 10.323, 18.415], [0.244, 9.264, 24.05], [1.992, 6.494, 22.295], [0.199, 4.953, 20.405], [8.806, 4.078, 19.956], [1.99, 1.245, 22.291], [5.391, 3.33, 14.437], [8.988, 2.717, 23.688], [3.632, 1.212, 18.738], [2.109, 10.318, 18.335], [7.375, 2.423, 13.962], [0.31, 0.964, 18.593], [7.239, 5.333, 20.483], [1.988, 2.717, 23.684], [7.247, 9.264, 24.06], [4.668, 9.216, 16.027], [3.678, 5.262, 20.498], [3.743, 6.825, 24.107], [7.431, 1.528, 16.938], [5.304, 7.076, 16.204], [5.46, 4.404, 19.911], [2.142, 4.012, 19.956], [2.164, 8.999, 19.938], [0.24, 1.57, 24.108], [3.742, 5.382, 22.582], [8.993, 6.495, 22.296], [4.942, 3.826, 16.387], [5.971, 0.269, 16.307], [8.99, 1.248, 22.295], [0.194, 6.182, 18.229], [6.932, 2.95, 19.675], [3.746, 9.267, 24.059], [0.245, 6.822, 24.112], [9.367, 2.194, 19.468], [8.89, 8.958, 19.848], [5.499, 9.215, 22.102], [5.492, 1.244, 22.298], [7.339, -0.084, 20.468], [8.995, 7.968, 23.685], [7.241, 5.38, 22.586], [1.193, 7.472, 19.361], [7.273, 8.871, 16.66], [3.741, 0.131, 22.581], [7.231, 4.013, 24.062], [1.998, 9.216, 22.098], [3.206, 4.322, 15.956], [5.488, 2.719, 23.687], [4.051, 2.973, 19.534], [0.239, 10.082, 20.371], [7.581, 1.262, 18.9], [8.982, 3.967, 22.104], [7.245, 6.821, 24.113], [1.988, 3.966, 22.101], [5.48, 9.191, 19.992], [0.233, 4.013, 24.058], [3.737, 4.016, 24.059], [5.65, 1.141, 14.546], [9.141, 1.73, 15.173], [0.075, 1.92, 16.92], [4.728, 7.997, 15.61], [4.563, 1.89, 16.979], [10.104, 6.792, 14.414], [8.946, 5.042, 18.25], [8.18, 9.196, 15.784], [9.232, 8.569, 15.584], [8.152, 4.761, 15.688], [5.599, 0.15, 18.487], [7.237, 6.64, 17.659], [6.166, 2.318, 14.275], [1.133, 3.909, 16.076], [9.213, 7.572, 18.494], [4.068, 7.763, 14.486], [8.194, 6.049, 15.531], [3.795, 0.102, 20.453], [3.95, 9.797, 12.5], [9.181, 4.045, 15.396], [6.965, 8.035, 19.461], [7.107, 4.272, 16.201], [7.873, 10.274, 15.118]]}, "notes_on_the_results": {"known_limit": "Where our DFT code holds a lanthanide's 4f shell in the core, it uses pslibrary's PAW files with an added f projector. That projector was set by agreement with VASP, so a repeat in VASP isn't wholly independent. "}, "run_times": ["melt and quench of 2 cells with the learned potential PET-MAD, 64 runs (166 atoms): 3,417 to 6,874 s each on 4 vCPUs (AMD EPYC, Intel Xeon).", "r²SCAN relaxation in our DFT code, 124 runs (166 atoms): 164 to 922 s each on 16 vCPUs (AMD EPYC, Intel Xeon).", "HSE06 single point in our DFT code, 4 runs (166 atoms): 474 to 797 s each on 16 vCPUs (AMD EPYC, Intel Xeon)."]}